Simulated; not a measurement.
{"step": "Ru(chd)* → Ru* + chd*", "abbreviations": {"chd": "1,3-cyclohexadiene, C6H8"}, "face": "RuAl(110)", "about": "Part of a network of reactions for the thermal atomic layer deposition of RuAl on itself. The slab was cut from the crystal at rev-vdW-DF2's lattice (a = 2.993 Å), and is 6.3 Å thick, with its lowest 50% of atoms held and Al and Ru outermost. In rev-vdW-DF2 its surface energy is 42% above that of the lowest face that was tried, (100), at chemical potentials midway between those of the film's equilibria with its two neighbouring solids. In rev-vdW-DF2's tests of this slab with Cl, CO and an adatom, a finer k-mesh than the energies' moved an energy of adsorption by up to 0.007 eV (0.4%), a wider cell (where the site was the same) by 0.01 eV (0.6%), and more held layers by 0.05 eV (2.7%), where the percentages are of those energies' mean size. The clean slab has no moment in rev-vdW-DF2, but r²SCAN+rVV10 has a magnetic state that is 1 meV an atom lower, which isn't used.", "method": "Plane-wave PAW DFT in our DFT code. rev-vdW-DF2 made the structures and vibrations, from starts that learned potentials proposed, and r²SCAN+rVV10, optB88-vdW and RPBE are single points on those structures. optB88-vdW is close kin to rev-vdW-DF2, so their agreement shows little, and RPBE has no dispersion, so it binds large fragments too weakly. A star marks what is adsorbed. Each fragment is alone in its cell on a clean face, where a film that grows is crowded and rough. Energies are electronic, with no zero-point energy unless they say so. The slab is Al32Ru32, with its lowest 32 atoms held, in a cell of 1.01 nm² by 25 Å, with a dipole correction. Its k-mesh is 2×2 shifted for structures and 3×3 for energies, which are extrapolated from a Gaussian smearing of 0.2 eV. Each energy had a search for lower electronic states. rev-vdW-DF2's also tested for a magnet, and the other methods have spin only where it found one. Wavenumbers are with the slab held still, so by the reduced mass the stretch of a bond to one of its atoms is too low, by up to about half where that atom is much the lighter. Reactants and products are each at their lowest found, and apart, from runs that aren't among those timed here. Atoms count as bonded within 1.22 times the sum of their covalent radii plus 0.1 Å, and hollows of different stacking aren't told apart.", "search": "The learned potential PET-MAD began 32 scans, and refined the lowest, which it also tried at 24 other places. Another learned potential climbed from 32 copies of the lowest tops. DFT tried 2 of the lowest paths, and a lower one may exist. Moves between sites and conformers are taken to be faster than the step. One calculator jumped between all these structures, which is the likely cause of any warning on its trajectory's energy.", "known_errors": ["Against 15 barriers of small molecules on Ru, Rh, Ir and NiAl, derived from measurements (three are those of functionals that match molecular beams, one of them RPBE), the mean absolute error was 0.41 eV (46% of the mean size) in rev-vdW-DF2, 0.50 (55%) in r²SCAN+rVV10, 0.35 (39%) in optB88-vdW and 0.16 (18%) in RPBE. On average rev-vdW-DF2 put the 7 from the gas 0.56 eV (77%) too low, the 5 splittings on the surface 0.29 eV (31%) too low and the 3 recombinations 0.28 eV (22%) too high. In rev-vdW-DF2, 29 differences between them of over 0.2 eV (0.87 on average) were 58% off, and 86% had the right sign. So rev-vdW-DF2 missed our pass mark (0.2 eV and 25%, with differences under 50% off and 85% right in sign). RPBE met it. Trends between faces are barely tested. No measured case had a halogen, a precursor or a large ligand, or was on Mo or a silicide.", "In all 26 whole reactions that were checked against tabulated enthalpies (of metal halides, carbonyls and RuO₄), all four methods put the way from the gaseous precursor to the film too far uphill, by a mean 1.6 to 1.9 eV a molecule (47% to 57% of the mean size). Their spread doesn't show this error, and how it's shared among the steps is unknown.", "A random 162 steps were searched again on PET-MAD alone, about three times as hard and from another seed. In rev-vdW-DF2 its top was over 0.1 eV lower (about 14% of a typical barrier) in 24, and that much higher in 11. Only 10 of the lower ones were converged saddles that lead to the products, and those were at most 0.5 eV lower.", "As a test of the program alone, VASP made r²SCAN+rVV10 single points on the same structures for 1099 steps of smaller fragments without spin. Its barriers differed from our DFT code's by a mean 0.004 eV (0.6% of their mean size), and by at most 0.03."], "outcome": "The top is a saddle that was converged on DFT's forces, with a negative curvature along its mode. DFT relaxations from its two sides gave the structures before and after it. Those could stop at 0.05 eV/Å, so either may be a shelf and no true minimum.", "top_above_the_reactants_eV": {"rev-vdW-DF2": 0.92, "r²SCAN+rVV10": 0.98, "optB88-vdW": 0.9, "RPBE": 1.22, "range": "0.32 eV, 32% of their mean size (0.08 eV without RPBE)"}, "reaction_energy_eV": {"rev-vdW-DF2": 0.25, "r²SCAN+rVV10": 0.31, "optB88-vdW": 0.32, "RPBE": 0.66, "range": "0.41 eV, 106% of their mean size (0.07 eV without RPBE)", "signs": "agree"}, "rates": {"about": "By transition-state theory, at kT/h over the highest in free energy of the top and the two sides, with no tunnelling, diffusion or count of equivalent paths. Where two fragments meet, a constant is per site, and is to be multiplied by both coverages. The adsorbate's atoms vibrate harmonically on a rigid slab, with imaginary modes and those under 50 cm⁻¹ raised to that, which understates the entropy of what is loosely bound.", "°C": [200, 300, 400], "forward": {"rev-vdW-DF2_zero_point_change_to_the_top_eV": -0.07, "rev-vdW-DF2_prefactor_over_the_top_at_300_°C_per_s": "1.1e+12", "log10_rate_constant_per_s": {"rev-vdW-DF2": [3.0, 4.6, 5.7], "r²SCAN+rVV10": [2.3, 4.0, 5.2], "optB88-vdW": [3.2, 4.7, 5.8], "RPBE": [-0.3, 1.9, 3.4], "range": [3.5, 2.8, 2.4], "range_without_RPBE": [0.9, 0.7, 0.6]}}, "backward": {"rev-vdW-DF2_zero_point_change_to_the_top_eV": -0.04, "rev-vdW-DF2_prefactor_over_the_top_at_300_°C_per_s": "3.8e+12", "log10_rate_constant_per_s": {"rev-vdW-DF2": [5.9, 7.1, 7.9], "r²SCAN+rVV10": [5.9, 7.1, 7.9], "optB88-vdW": [6.8, 7.8, 8.6], "RPBE": [6.9, 8.0, 8.7], "range": [1.0, 0.9, 0.8], "range_without_RPBE": [0.9, 0.7, 0.7]}}}, "in_rev-vdW-DF2": {"apart": {"Ru(chd)*": "Ru to 2 Al and 2 Ru", "Ru*": "Ru to 2 Al and 2 Ru", "chd*": "C to 1 Ru (×4)"}, "along_the_path": {"before": {"eV_against_the_top_on_the_structures_mesh": -0.83, "parting_Ru1–C2_Å": 2.17, "bonded": "Ru to 2 Al and 2 Ru; C to 1 Al and 2 Ru; H to 1 Ru; C to 1 Ru"}, "top": {"eV_against_the_top_on_the_structures_mesh": 0.0, "parting_Ru1–C2_Å": 2.86, "bonded": "Ru to 2 Al and 2 Ru; C to 1 Ru (×2)"}, "after": {"eV_against_the_top_on_the_structures_mesh": -0.11, "parting_Ru1–C2_Å": 3.59, "bonded": "Ru to 2 Al and 2 Ru; C to 1 Ru (×2); H to 1 Ru"}}, "at_the_top": {"bonds_to_the_slab_Å": {"Ru1–Ru(s)": [2.32, 2.37], "Ru1–Al(s)": [2.52, 2.73], "C4–Ru(s)": [2.27], "C6–Ru(s)": [2.23]}, "own_bonds_Å": {"C2–C4": 1.47, "C4–C6": 1.44, "C6–C8": 1.52, "C8–C11": 1.53, "C2–C14": 1.36, "C11–C14": 1.49}, "bader_charge_e": -0.97, "bader_charges_e": {"Ru1": -0.67, "C2": -0.08, "C4": -0.14, "C6": -0.13, "C8": 0.06, "C11": 0.02, "C14": -0.04}, "work_function_eV": {"clean": 4.91, "with_it": 4.16}, "d_band_centre_of_the_bonded_atoms_when_clean_eV": -0.83, "largest_move_of_a_slab_atom_Å": 0.25, "wavenumbers_cm-1": "49i 59 86 88 136 140 197 207 248 325 383 488 529 538 663 730 810 846 874 890 906 939 977 1005 1054 1108 1117 1134 1208 1265 1292 1324 1352 1360 1372 1417 1552 2549 2794 2878 2924 2956 2975 3009 3081", "structure_Å": "Ru1 0.00 0.00 1.56; C2 1.21 -2.21 2.91; H3 1.06 -1.14 3.20; C4 2.50 -2.56 2.28; H5 3.27 -1.78 2.36; C6 2.93 -3.93 2.36; H7 4.00 -4.08 2.50; C8 2.11 -4.88 3.21; H9 2.30 -5.93 2.94; H10 2.45 -4.75 4.25; C11 0.60 -4.60 3.16; H12 0.06 -5.20 3.90; H13 0.22 -4.95 2.16; C14 0.32 -3.14 3.33; H15 -0.61 -2.83 3.82; Al(s) -1.85 1.40 0.12; Al(s) 1.64 -1.10 0.00; Ru(s) 0.83 1.54 -0.03; Ru(s) -1.12 -1.20 -0.08; Ru(s) 2.52 -3.47 0.21"}}, "run_times": ["a search for a fragment's poses with the learned potential PET-MAD (79 atoms): 493 s on 16 vCPUs (AMD EPYC).", "a search for a step's saddles with the learned potential PET-MAD (79 atoms): 1,700 s on 16 vCPUs (AMD EPYC).", "rev-vdW-DF2 search for a saddle and its ends in our DFT code, with the learned potential PET-MAD choosing the steps, 2 runs (79 atoms): 462 to 588 s each on 16 vCPUs (AMD EPYC).", "rev-vdW-DF2 relaxation of a slab in our DFT code (64 atoms): 22 s on 16 vCPUs (AMD EPYC).", "rev-vdW-DF2 single point on a slab in our DFT code, with a search for lower electronic states, 3 runs (64 to 79 atoms): 15 to 615 s each on 16 vCPUs (AMD EPYC, Intel Xeon).", "r²SCAN+rVV10 single point on a slab in our DFT code, with a search for lower electronic states, 2 runs (64 to 79 atoms): 92 to 202 s each on 16 vCPUs (AMD EPYC, Intel Xeon).", "optB88-vdW single point on a slab in our DFT code, with a search for lower electronic states, 2 runs (64 to 79 atoms): 29 to 31 s each on 16 vCPUs (AMD EPYC).", "RPBE single point on a slab in our DFT code, with a search for lower electronic states, 2 runs (64 to 79 atoms): 24 to 25 s each on 16 vCPUs (AMD EPYC).", "searches for saddles and their ends with a learned potential, and not DFT (79 atoms): 22 s on one shared H100.", "rev-vdW-DF2 force constants of an adsorbate by finite differences in our DFT code, 3 runs (79 atoms): 467 to 627 s each on 16 vCPUs (Intel Xeon)."]}